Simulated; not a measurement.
{"formula": "RbKZn2AsP", "space_group": "P3m1", "property": "spin–orbit splittings at the band edges", "method": {"name": "r²SCAN with spin–orbit coupling", "program": "dft", "known_error": "In our tests on 11 semiconductors with no atom heavier than tellurium, r²SCAN's split-off energies were typically 5% under the measured ones (in Carrier and Wei, arXiv:cond-mat/0403409), while its gaps are usually too narrow, and its spin splittings have had only one test against measurement (Sakano et al., arXiv:1205.3005)."}, "notes": ["The bands, and so the gap, were made self-consistent with spin–orbit coupling, with no atom moved."], "caution": "The crystal's structure or ground state is in some doubt; see the notes after the results.", "structure": {"cell": {"a": 4.135, "c": 10.421}, "sites": [["Rb", "1a", 0, 0, 0], ["K", "1a", 0, 0, 0.4942], ["Zn", "1b", "1/3", "2/3", 0.2565], ["Zn", "1c", "2/3", "1/3", 0.7376], ["As", "1b", "1/3", "2/3", 0.7385], ["P", "1c", "2/3", "1/3", 0.2559]], "relaxed_in": "r²SCAN+rVV10", "starting_structure": "a calculated one from the Open Quantum Materials Database"}, "values": {"r²SCAN_gap_without_the_coupling_eV": 0.96, "r²SCAN_gap_with_the_coupling_eV": 0.88, "valence_top_at": "Γ", "conduction_bottom_at": "Γ", "valence_spin_splitting_meV": 0, "valence_spin_splitting_coefficient_α_eV_Å": "under 0.05", "conduction_spin_splitting_meV": 0, "conduction_spin_splitting_coefficient_α_eV_Å": "under 0.05"}, "ground_state": {"method": "r²SCAN+rVV10", "program": "dft", "energy_above_hull_meV_per_atom": 9, "magnetic_order": "none"}, "notes_on_the_results": {"notes": ["Without the coupling, neither edge is a threefold level that lies clear of the other bands, so no split-off energy is given.", "Spins at the valence edge: the band's two branches lie within 1 meV of each other. Near Γ they have no splitting that is linear in k, or one with a coefficient under 0.05 eV Å.", "Spins at the conduction edge: the band's two branches lie within 1 meV of each other. Near Γ they have no splitting that is linear in k, or one with a coefficient under 0.05 eV Å. The fit gives about 0.010, which is too small to be resolved here.", "The remaining notes are on the crystal's structure and ground state.", "At its size, the gap in r²SCAN+rVV10 is typically 20 to 40% too narrow, by our tests, and can be under half the real one."]}, "run_times": {"this_property": ["r²SCAN single point, 2 runs (6 atoms): 10 s (72 k-points) and 10 s (243 k-points) on 4 vCPUs (Intel Xeon).", "r²SCAN single point with band energies, 2 runs (6 atoms, 144 k-points): 11 s (bands at 4 k-points) and 21 s (bands at 122 k-points) on 4 vCPUs (Intel Xeon).", "r²SCAN+SOC single point with band energies (6 atoms, 144 k-points, with a search for the band edges over many further k-points): 41 s on 16 vCPUs (Intel Xeon).", "Together these used 14 vCPU-minutes."]}}